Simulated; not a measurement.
{"formula": "YAgCr2O8", "space_group": "I-4", "property": "Seebeck coefficient against doping and temperature", "of": {"carriers": "electrons"}, "method": {"name": "Boltzmann equation at a constant relaxation time, on r²SCAN's bands with spin–orbit coupling", "program": "The DFT code and BoltzTraP2 26.3.1", "known_error": "In our only tests with gaps over 1 eV in r²SCAN, on three oxides and TiCoSb, whose gaps reach 2.2 eV, it fell short of all 14 measured coefficients, typically by a third."}, "notes": ["BoltzTraP2 interpolated the bands from 140 k-points that symmetry leaves distinct, and misses further points near the edges by about 1 meV.", "Each mass is that of one parabolic band with as many electrons and the same conductivity or Seebeck coefficient. Those are of the electrons alone, and count the undoped crystal's own among them.", "The values without an axis are for grains of all orientations side by side.", "While one sign of carrier conducts, the coefficient depends on how the relaxation time changes with energy, and not on its length. The second set of values has scattering in proportion to the density of states, which in doped crystals missed measurements by more, nearly always falling short, and sometimes had the wrong sign.", "The highest power factor is sought among the dopings of 10¹⁷ to 10²¹ per cm³ that give the coefficient the carriers' own sign, and leave the Fermi level within 0.5 eV of the gap.", "Doping only moves the Fermi level in the static crystal's bands, which is crude at 10²¹ per cm³. Phonon drag and polarons are left out, and whether the crystal can be so doped or so heated isn't calculated.", "The remaining notes are on the crystal's structure and ground state.", "The gap in r²SCAN is typically 20 to 30% too narrow, by our tests."], "caution": "Some of these results are doubtful; see the notes after them.", "values": {"net_doping_per_cm3": [1e+18, 1e+19, 1e+20, 1e+21], "seebeck_coefficient_microvolt_per_K": {"300 K": [-598, -400, -206, -55], "600 K": [-674, -476, -280, -101], "900 K": [-701, -521, -324, -138]}, "seebeck_coefficient_with_scattering_by_density_of_states_microvolt_per_K": {"300 K": [-566, -368, -176, -29], "600 K": [-636, -438, -241, -60], "900 K": [-669, -477, -280, -89]}, "seebeck_coefficient_by_axis_microvolt_per_K": {"a": {"300 K": [-596, -398, -204, -54], "600 K": [-672, -474, -277, -101], "900 K": [-699, -520, -323, -137]}, "c": {"300 K": [-621, -423, -228, -60], "600 K": [-690, -492, -294, -100], "900 K": [-715, -530, -332, -140]}}, "conductivity_over_relaxation_time_1e18_per_ohm_m_s": {"300 K": [0.016, 0.16, 1.6, 14], "600 K": [0.015, 0.15, 1.4, 12], "900 K": [0.013, 0.13, 1.2, 11]}, "conductivity_over_relaxation_time_by_axis_1e18_per_ohm_m_s": {"a": {"300 K": [0.022, 0.22, 2.1, 18], "600 K": [0.019, 0.19, 1.9, 16], "900 K": [0.018, 0.16, 1.6, 14]}, "c": {"300 K": [0.0052, 0.052, 0.54, 6.3], "600 K": [0.0056, 0.056, 0.56, 5.4], "900 K": [0.0054, 0.051, 0.51, 4.6]}}, "undoped_seebeck_coefficient_microvolt_per_K": {"900 K": -609}, "undoped_seebeck_coefficient_with_scattering_by_density_of_states_microvolt_per_K": {"900 K": -763}, "undoped_seebeck_coefficient_by_axis_microvolt_per_K": {"a": {"900 K": -596}, "c": {"900 K": -698}}, "undoped_conductivity_over_relaxation_time_1e18_per_ohm_m_s": {"900 K": 0.0035}, "undoped_conductivity_over_relaxation_time_by_axis_1e18_per_ohm_m_s": {"a": {"900 K": 0.0046}, "c": {"900 K": 0.0014}}, "undoped_carriers_of_each_sign_per_cm3": {"900 K": 2.4e+17}, "fermi_level_above_the_conduction_band_bottom_eV": {"300 K": [-0.12, -0.06, 0.01, 0.15], "600 K": [-0.29, -0.17, -0.05, 0.13], "900 K": [-0.48, -0.31, -0.12, 0.1]}, "conductivity_mass_in_electron_masses": {"300 K": [1.7, 1.7, 1.8, 2.0], "600 K": [1.9, 1.9, 1.9, 2.3], "900 K": [2.2, 2.2, 2.3, 2.6]}, "seebeck_mass_in_electron_masses": {"300 K": [2.3, 2.2, 2.2, 1.9], "600 K": [2.0, 2.0, 2.0, 1.8], "900 K": [1.9, 1.9, 1.9, 1.8]}, "highest_power_factor_over_relaxation_time_1e10_W_per_m_K2_s": {"300 K": 7.3, "600 K": 15, "900 K": 21}, "doping_at_that_power_factor_per_cm3": {"300 K": 2e+20, "600 K": 4e+20, "900 K": 6e+20}, "seebeck_coefficient_at_that_power_factor_microvolt_per_K": {"300 K": -158, "600 K": -164, "900 K": -175}, "gap_of_these_bands_eV": 1.36}, "structure": {"cell": {"a": 5.024, "c": 11.407}, "sites": [["Ag", "2a", 0, 0, 0], ["Y", "2c", 0, 0.5, 0.25], ["Cr", "2b", 0, 0, 0.5], ["Cr", "2d", 0, 0.5, 0.75], ["O", "8g", 0.12, 0.2427, 0.4178], ["O", "8g", 0.1363, 0.7453, 0.8254]], "relaxed_in": "r²SCAN", "starting_structure": "a calculated one, made by putting other elements into a structure from the Materials Project or the Crystallography Open Database and relaxing it with the learned potential PET-OMat"}, "ground_state": {"method": "r²SCAN", "program": "dft", "energy_above_hull_meV_per_atom": 7, "magnetic_order": "none"}, "notes_on_the_results": {"notes": ["The undoped crystal's own electrons and holes change the coefficient by 10 μV/K or more up to 10¹⁸ per cm³ at 900 K, and the second set's often at heavier doping and lower temperature too. Those values hang on the gap, and on giving electrons and holes the same relaxation time. r²SCAN usually makes a gap too narrow. HSE06 gives these bands a gap of 2.37 eV.", "The bands have a gap of 1.36 eV, against a gap of 1.44 eV without spin–orbit coupling.", "Within 0.3 eV of their bottom, the conduction bands have minima at Γ (one valley).", "The undoped values hang on the gap, and the coefficient above all on the assumption that electrons and holes have the same relaxation time. At 300 and 600 K the gap is too wide for the sums to give them."]}, "run_times": {"this_property": ["r²SCAN+SOC single point with band energies, 2 runs (12 atoms, 75 k-points): 14 s (bands at 44 k-points) and 25 s (bands at 136 k-points) on 16 vCPUs (AMD EPYC).", "BoltzTraP2, band interpolation and Boltzmann transport (12 atoms, 22 bands, 140 irreducible k-points): 8 s on 4 vCPUs (AMD EPYC).", "BoltzTraP2, band interpolation and search for valleys (12 atoms, 22 bands, 140 irreducible k-points): 3 s on 4 vCPUs (AMD EPYC).", "Together these used 11 vCPU-minutes."]}}